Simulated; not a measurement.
{"material": "amorphous SiO₂/largely crystalline HfO₂ with an oxide layer of 75% Ge and 25% Pa", "family": "dipole layers between amorphous silica and largely crystalline hafnia", "design": {"dopant": "Pa", "codopant": "Ge", "share": 75}, "added_cations_1e14_per_cm2": {"Ge": 5.44, "Pa": 1.81}, "method": "Learned potentials made this structure. NEP89 quenched the two films, and PET-MAD relaxed them, and then, with every mass set to 25 u, melted the middle of the stack at 5000 K, held it at 3200 K for 4.5 ps, cooled it to 1400 K in 9 ps and then to 100 K, and relaxed it. r²SCAN at 500 eV (PAW, Γ point, dipole correction) then relaxed it for up to 12 steps, towards 0.12 eV/Å. Atoms tagged 0 stayed where the potentials put them, and those tagged 2 moved as one body. The undoped stacks' and crystalline oxides' values were calculated beforehand in the DFT code, with the same PAW files. A threshold shift is the vacuum step of a blank, which is the same stack with a layer of HfO₂, less this stack's.", "check_against_measurements": "This method missed its check: for six elements, differences between mean shifts were 0.32 V off, where 0.25 was allowed and predicting no change gives 0.44. That supports a large change's direction, and not its size. The other quantities are unchecked. No measured shift was compared for Ge. No measured shift was compared for Pa.", "limits": "There is no silicon channel, gate metal or fixed charge, and the layer was put at the interface by hand. The potentials have no explicit long-range electrostatics. PET-MAD's energies favour large dipoles more than r²SCAN's do, so it probably exaggerates differences between layers. The slab's free faces can set its gap. The melt's height is fixed by an assumed volume for each oxide, which the added thickness mostly repeats.", "note": "This is one small glass. Its step scatters from glass to glass by 0.6 to 1.2 V, depending on the layer, so only the mean of many is a prediction. A state's shares are as the DFT code divides it among the atoms, and another division would give other shares.", "zero_of_the_shifts": "The blank only adds HfO₂ to HfO₂, which should shift nothing, yet its vacuum step lies 0.26 ± 0.05 V from that of the stack with no layer, for an unknown cause. So the zero of these shifts is unsure by about that much, and those from the blank were mostly more negative than the measured ones. This layer's mean shift is negative from the blank and positive from the stack with no layer, so the calculation doesn't show which way it moves a threshold.", "threshold_shift_of_all_cells_V": {"mean": -0.126, "standard_error": 0.066, "cells": 125, "mean_from_the_stack_with_no_layer": 0.135}, "r2SCAN": {"vacuum_step_hafnia_less_silica_eV": -0.746, "slab_gap_eV": 2.908, "highest_filled_state_shares": {"O": 0.95, "Si": 0.0, "Hf": 0.05, "Pa": 0.0, "Ge": 0.0}, "lowest_empty_state_shares": {"O": 0.11, "Si": 0.0, "Hf": 0.0, "Pa": 0.89, "Ge": 0.0}, "threshold_shift_V": -0.813, "largest_force_left_eV_per_angstrom": 0.116, "dopants": {"Ge": {"effective_coordination_number": 4.11, "oxygen_bond_angstrom": 1.762, "share_of_its_oxygens_on_Si": 0.14, "share_of_its_oxygens_on_Hf": 0.52}, "Pa": {"effective_coordination_number": 5.55, "oxygen_bond_angstrom": 2.164, "share_of_its_oxygens_on_Si": 0.17, "share_of_its_oxygens_on_Hf": 0.5}}, "Si_O_Si_bridges": 44, "oxygens_on_one_Si": 8, "O_O_bonds": 0}, "structure_from_the_learned_potentials": {"cell_angstrom": [10.5, 10.5, 29.0], "elements": "O O Si O O O O Si Si O O Si O O O Si O O Si Si Si O O Si O O O Si O O Si Si O O O O O Si Si O O O Si Si O O Si O O Si O O O O O O O O O Si O Si Si O O O O Si Si O O Si O Hf O Hf O Hf Hf O O Hf Hf O O O O Hf O O O O O O O Hf O Hf O Hf O Hf O O Hf O O Hf O O O Hf O Hf O O O O O Hf O O O Hf O O O O Hf Hf O Hf Hf Hf O O O Hf O O O O O Hf O O O O Pa O Ge O O Ge O O Ge Ge O Ge Ge O O O O O Pa O O", "tags": "0111010001010011100100100000110011000100101011101110101000011010111101111122111211212222112221121111121221112222222211111211121212211212222112221111111111111111111111111", "positions_angstrom": [[2.293, 9.936, 7.075], [7.968, 0.462, 9.678], [4.997, 8.339, 12.12], [2.885, 5.205, 10.781], [10.026, 10.475, 7.281], [9.522, 6.969, 11.954], [7.614, 9.796, 5.972], [3.198, 8.731, 6.481], [0.568, 2.601, 8.548], [4.245, 1.744, 12.517], [9.346, 1.275, 5.184], [3.238, 0.474, 12.699], [1.461, 1.271, 8.556], [9.196, 4.045, 5.315], [5.467, 5.534, 10.661], [6.275, 6.632, 9.739], [5.904, 8.373, 13.493], [6.15, 9.936, 8.127], [1.002, 10.329, 7.975], [7.895, 3.365, 12.05], [3.392, 6.002, 7.357], [3.493, 7.612, 7.634], [6.475, 8.331, 16.181], [0.441, 7.893, 5.681], [5.853, 1.203, 6.166], [0.282, 7.858, 7.322], [1.754, 5.787, 7.424], [6.083, 5.442, 6.623], [7.873, 6.667, 9.92], [5.523, 0.703, 10.598], [0.398, 6.431, 8.133], [9.341, 2.633, 6.104], [8.654, 4.582, 11.25], [4.016, 2.922, 10.203], [2.081, 8.043, 5.409], [0.166, 2.857, 7.006], [4.703, 9.292, 5.999], [3.074, 4.085, 9.604], [6.062, 10.117, 6.511], [10.09, 9.16, 5.1], [4.223, 4.589, 12.957], [6.029, 2.026, 8.626], [4.174, 5.589, 11.689], [9.2, 10.286, 5.875], [1.15, 9.425, 9.318], [1.562, 3.699, 9.186], [1.126, 9.944, 10.86], [9.614, 5.577, 7.537], [10.139, 0.056, 10.997], [5.058, 2.165, 11.2], [9.796, 2.345, 9.503], [6.267, 6.156, 8.066], [3.969, 7.074, 12.276], [4.55, 5.86, 6.156], [2.108, 0.567, 11.509], [10.116, 6.56, 5.169], [7.469, 5.895, 5.85], [5.995, 3.833, 6.627], [8.076, 2.392, 7.084], [6.422, 0.574, 9.27], [4.069, 9.632, 12.279], [9.087, 5.544, 5.96], [9.164, 1.201, 10.471], [3.85, 4.76, 8.327], [1.456, 8.59, 11.682], [1.884, 7.635, 15.018], [5.744, 8.024, 10.625], [9.154, 6.062, 10.688], [6.465, 2.39, 7.109], [6.357, 3.092, 11.568], [0.019, 6.262, 9.717], [6.128, 9.279, 14.876], [8.447, 2.562, 18.401], [8.508, 0.942, 19.742], [4.722, 0.463, 21.891], [8.214, 1.725, 23.47], [0.072, 6.184, 16.668], [3.205, 8.296, 18.678], [1.268, 5.698, 19.749], [6.46, 2.876, 23.899], [2.426, 4.865, 15.401], [3.707, 1.233, 15.883], [9.96, 4.31, 22.368], [10.01, 9.894, 20.222], [4.721, 5.713, 21.885], [9.967, 0.434, 23.844], [1.21, 0.468, 21.886], [4.716, 6.972, 23.467], [9.869, 4.884, 20.123], [10.083, 9.317, 13.59], [9.97, 8.126, 23.897], [8.217, 8.441, 22.084], [4.719, 8.44, 22.078], [6.516, 1.708, 19.727], [8.114, 7.242, 18.208], [4.715, 1.725, 23.47], [4.747, 9.558, 18.314], [4.756, 5.689, 19.756], [10.416, 2.022, 19.9], [6.373, 2.952, 18.067], [4.826, 1.586, 17.777], [1.212, 1.726, 23.469], [6.929, 2.546, 16.159], [1.211, 3.192, 22.077], [1.213, 6.976, 23.464], [1.591, 9.395, 18.192], [8.03, 9.94, 18.447], [7.992, 5.693, 19.701], [6.47, 0.435, 23.842], [4.714, 3.187, 22.075], [2.963, 5.683, 23.829], [9.967, 9.562, 22.37], [8.21, 5.718, 21.887], [2.962, 4.306, 22.365], [8.211, 3.191, 22.079], [1.205, 5.716, 21.884], [2.324, 6.619, 17.783], [2.991, 4.476, 20.229], [1.331, 4.052, 18.43], [10.398, 2.604, 17.89], [2.962, 1.795, 19.745], [2.964, 8.123, 23.895], [3.015, 9.779, 20.237], [4.772, 0.598, 19.681], [6.288, 9.728, 20.318], [6.465, 5.683, 23.843], [6.442, 4.431, 20.24], [6.464, 8.125, 23.9], [6.503, 6.328, 16.514], [6.47, 9.558, 22.373], [8.222, 0.468, 21.888], [1.258, 0.43, 19.704], [6.503, 8.535, 18.74], [6.463, 4.31, 22.369], [10.406, 0.653, 17.923], [9.962, 2.877, 23.897], [2.964, 0.434, 23.837], [8.216, 6.973, 23.471], [2.963, 2.874, 23.895], [4.963, 10.278, 15.338], [5.02, 7.012, 18.114], [1.216, 8.442, 22.073], [9.96, 5.684, 23.839], [2.967, 9.558, 22.37], [8.662, 1.975, 11.786], [2.24, 2.087, 17.225], [7.41, 10.207, 14.475], [4.317, 2.888, 15.16], [9.94, 8.675, 18.054], [8.041, 6.023, 15.328], [8.304, 2.64, 15.15], [9.459, 1.32, 15.04], [9.49, 9.099, 16.113], [2.943, 3.166, 18.582], [9.543, 3.67, 16.053], [0.048, 5.562, 14.019], [9.11, 10.125, 14.751], [4.01, 4.508, 14.693], [7.072, 4.941, 17.902], [9.598, 5.358, 15.443], [1.799, 6.321, 16.151], [6.474, 7.013, 20.139], [7.981, 3.551, 13.68], [2.687, 0.6, 14.215], [5.106, 5.617, 15.415], [4.47, 4.091, 18.293], [0.613, 7.503, 13.22], [0.135, 7.354, 19.462], [3.101, 6.98, 20.128]]}, "structure_after_r2SCAN": {"cell_angstrom": [10.5, 10.5, 29.0], "elements": "O O Si O O O O Si Si O O Si O O O Si O O Si Si Si O O Si O O O Si O O Si Si O O O O O Si Si O O O Si Si O O Si O O Si O O O O O O O O O Si O Si Si O O O O Si Si O O Si O Hf O Hf O Hf Hf O O Hf Hf O O O O Hf O O O O O O O Hf O Hf O Hf O Hf O O Hf O O Hf O O O Hf O Hf O O O O O Hf O O O Hf O O O O Hf Hf O Hf Hf Hf O O O Hf O O O O O Hf O O O O Pa O Ge O O Ge O O Ge Ge O Ge Ge O O O O O Pa O O", "tags": "0111010001010011100100100000110011000100101011101110101000011010111101111122111211212222112221121111121221112222222211111211121212211212222112221111111111111111111111111", "positions_angstrom": [[2.293, 9.936, 7.075], [7.985, 0.414, 9.624], [5.1, 8.229, 12.014], [2.931, 5.211, 10.752], [10.026, 10.475, 7.281], [9.601, 6.848, 11.976], [7.614, 9.796, 5.972], [3.198, 8.731, 6.481], [0.568, 2.601, 8.548], [4.241, 1.652, 12.471], [9.346, 1.275, 5.184], [3.326, 0.324, 12.671], [1.461, 1.271, 8.556], [9.196, 4.045, 5.315], [5.553, 5.455, 10.598], [6.328, 6.584, 9.695], [6.167, 8.213, 13.244], [6.15, 9.936, 8.127], [1.002, 10.329, 7.975], [7.951, 3.276, 11.976], [3.392, 6.002, 7.357], [3.493, 7.612, 7.634], [6.865, 8.106, 15.868], [0.441, 7.893, 5.681], [5.853, 1.203, 6.166], [0.282, 7.858, 7.322], [1.754, 5.787, 7.424], [6.083, 5.442, 6.623], [7.92, 6.639, 9.921], [5.534, 0.67, 10.573], [0.398, 6.431, 8.133], [9.341, 2.633, 6.104], [8.683, 4.5, 11.168], [4.022, 2.904, 10.196], [2.081, 8.043, 5.409], [0.166, 2.857, 7.006], [4.703, 9.292, 5.999], [3.079, 4.067, 9.594], [6.062, 10.117, 6.511], [10.09, 9.16, 5.1], [4.322, 4.388, 12.778], [6.029, 2.026, 8.626], [4.275, 5.497, 11.622], [9.2, 10.286, 5.875], [1.173, 9.385, 9.261], [1.561, 3.693, 9.195], [1.163, 9.822, 10.823], [9.614, 5.577, 7.537], [10.184, -0.026, 10.914], [5.068, 2.126, 11.184], [9.794, 2.308, 9.482], [6.267, 6.156, 8.066], [4.094, 6.957, 12.266], [4.55, 5.86, 6.156], [2.132, 0.397, 11.55], [10.116, 6.56, 5.169], [7.469, 5.895, 5.85], [5.995, 3.833, 6.627], [8.076, 2.392, 7.084], [6.435, 0.569, 9.254], [4.182, 9.515, 12.22], [9.087, 5.544, 5.96], [9.197, 1.119, 10.414], [3.85, 4.76, 8.327], [1.621, 8.37, 11.398], [2.197, 7.345, 14.734], [5.745, 7.958, 10.486], [9.184, 5.999, 10.681], [6.465, 2.39, 7.109], [6.397, 3.016, 11.548], [0.047, 6.226, 9.713], [6.515, 9.088, 14.601], [8.921, 2.328, 18.088], [9.02, 0.663, 19.336], [5.233, 0.139, 21.465], [8.725, 1.401, 23.044], [0.392, 5.893, 16.367], [3.668, 8.036, 18.294], [1.698, 5.451, 19.337], [6.971, 2.552, 23.473], [2.758, 4.545, 15.242], [4.097, 0.954, 15.751], [10.471, 3.986, 21.942], [10.533, 9.606, 19.791], [5.232, 5.389, 21.46], [10.478, 0.11, 23.418], [1.721, 0.144, 21.461], [5.227, 6.648, 23.041], [10.355, 4.522, 19.687], [10.554, 9.182, 13.275], [10.48, 7.802, 23.471], [8.728, 8.117, 21.658], [5.23, 8.116, 21.653], [7.024, 1.391, 19.397], [8.559, 6.996, 17.764], [5.226, 1.401, 23.044], [5.194, 9.304, 17.898], [5.252, 5.433, 19.355], [10.957, 1.764, 19.527], [6.838, 2.72, 17.83], [5.259, 1.36, 17.527], [1.722, 1.402, 23.043], [7.304, 2.165, 15.936], [1.722, 2.868, 21.651], [1.724, 6.652, 23.038], [2.037, 9.124, 17.804], [8.498, 9.648, 18.062], [8.523, 5.446, 19.249], [6.981, 0.111, 23.416], [5.224, 2.863, 21.649], [3.474, 5.359, 23.403], [10.478, 9.238, 21.945], [8.72, 5.394, 21.461], [3.473, 3.982, 21.939], [8.722, 2.867, 21.653], [1.716, 5.392, 21.458], [2.644, 6.402, 17.471], [3.457, 4.196, 19.83], [1.825, 3.814, 18.022], [10.867, 2.36, 17.559], [3.498, 1.541, 19.537], [3.475, 7.799, 23.469], [3.506, 9.483, 19.824], [5.269, 0.302, 19.329], [6.767, 9.406, 19.902], [6.975, 5.359, 23.417], [6.969, 4.129, 19.78], [6.975, 7.801, 23.475], [6.914, 6.078, 16.131], [6.98, 9.234, 21.947], [8.733, 0.144, 21.462], [1.79, 0.203, 19.273], [6.958, 8.265, 18.307], [6.973, 3.986, 21.944], [10.746, 0.377, 17.578], [10.472, 2.553, 23.471], [3.475, 0.11, 23.412], [8.726, 6.649, 23.045], [3.474, 2.55, 23.469], [5.362, 10.096, 15.058], [5.442, 6.74, 17.711], [1.727, 8.118, 21.647], [10.471, 5.36, 23.413], [3.478, 9.234, 21.944], [8.692, 1.869, 11.733], [2.598, 1.648, 17.168], [7.82, 9.952, 14.149], [4.653, 2.621, 15.001], [10.377, 8.448, 17.72], [8.442, 5.88, 14.902], [8.637, 2.374, 14.911], [9.832, 1.108, 14.704], [9.925, 8.785, 15.728], [3.413, 2.917, 18.371], [9.893, 3.429, 15.749], [0.467, 5.308, 13.734], [9.523, 9.898, 14.448], [4.323, 4.223, 14.512], [7.565, 4.69, 17.459], [9.932, 5.093, 15.112], [2.107, 6.028, 15.865], [6.957, 6.71, 19.701], [8.161, 3.442, 13.59], [2.874, 0.364, 14.216], [5.487, 5.355, 15.066], [4.93, 3.836, 17.932], [0.92, 7.269, 12.965], [0.421, 7.0, 19.114], [3.592, 6.702, 19.732]]}, "run_times": ["melt and quench of 2 cells with the learned potential PET-MAD, 64 runs (169 atoms): 3,075 to 6,263 s each on 4 vCPUs (AMD EPYC, Intel Xeon).", "r²SCAN relaxation, 128 runs (169 atoms): 196 to 2,552 s each on 16 vCPUs (AMD EPYC, Intel Xeon).", "HSE06 single point, 4 runs (169 atoms): 433 to 587 s each on 16 vCPUs (AMD EPYC)."]}